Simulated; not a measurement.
{"formula": "Cd2B2O5", "space_group": "P-1", "property": "point defect", "of": {"defect": "interstitial Cd"}, "method": {"name": "r²SCAN supercell at one k-point, searched from several starting structures in PBEsol, relaxed in VASP, given its energies by single points in our DFT code, corrected for its size, and set against HSE06's band edges", "program": "VASP 6.6.1 for the supercells' structures, with our DFT code for their energies, our DFT code for the band edges and the permittivity, and pydefect 0.10.1 for the correction", "known_error": "This sort of defect wasn't checked systematically, but donors' levels deeper than 0.1 eV were 0.4 eV from measured ones on average, and anion vacancies' 0.6 eV; formation energies were 0.5 eV off for Schottky and Frenkel pairs, nearly all in halides, and a like calculation of neutral oxygen vacancies was 0.8 eV off. All those tests but the oxygen vacancies' had VASP's energies for the supercells, and not our DFT code's. The cells weren't relaxed again in our DFT code, which would usually change the energies only slightly. A capture's relaxation and emission peak are more sensitive to that."}, "notes": ["Charges from +2 to 0 were calculated, in a supercell of 90 atoms whose images lie 9.5 Å apart. There, at one mean-value k-point, away from Γ, VASP relaxed seven defect structures with PBEsol, and then, with r²SCAN, the best at each charge that the defect held. A relaxation stops, often at its first step in the second functional, once it is predicted to gain under 4 meV more in the first or 8 meV in the second, and that gain is counted. One that runs out of steps may have up to 50 meV left. The size correction (after Kumagai and Oba) uses a static permittivity of 7.3 to 11.0 by axis.", "The remaining notes are on the crystal's structure and ground state.", "The gap in r²SCAN is typically 20 to 30% too narrow, by our tests."], "caution": "Some of these results are doubtful; see the notes after them.", "structure": {"cell": {"a": 3.45, "b": 6.372, "c": 9.965, "alpha": 105.72, "beta": 90.78, "gamma": 91.82}, "sites": [["Cd", "2i", 0.2257, 0.3473, 0.0924], ["Cd", "2i", 0.2495, 0.7764, 0.6255], ["B", "2i", 0.3227, 0.8745, 0.1813], ["B", "2i", 0.3284, 0.3274, 0.656], ["O", "2i", 0.2007, 0.0802, 0.1981], ["O", "2i", 0.2569, 0.2922, 0.5177], ["O", "2i", 0.2713, 0.705, 0.0645], ["O", "2i", 0.2737, 0.524, 0.7495], ["O", "2i", 0.4767, 0.1527, 0.6999]], "relaxed_in": "r²SCAN", "starting_structure": "a measured one from the Crystallography Open Database"}, "values": {"host_band_gap_eV": 4.36, "stable_charges": [2, 0], "further_charges_may_be_stable": true, "transition_levels": [{"charges": "+2/0", "above_valence_band_eV": 3.24, "below_conduction_band_eV": 1.12}], "formation_energy_with_fermi_level_at_valence_band_top_eV": {"+2": -3.29, "+1": 0.02, "0": 3.19}, "formation_energy_with_fermi_level_in_mid_gap_eV": 1.07, "growth_for_these_energies": {"favours_the_defect": "most", "chemical_potentials_from_elements_at_0_K_eV": {"Cd": 0.0}, "in_equilibrium_with": ["elemental Cd"]}, "opposite_growth": {"chemical_potentials_from_elements_at_0_K_eV": {"Cd": -1.58}, "in_equilibrium_with": ["O₂ gas at 1000 K and 1 bar", "solid CdB₄O₇ from the Materials Project"], "adds_to_formation_energy_eV": 1.58}, "capture_of_a_carrier": {"charge_before": 0, "captures": "hole", "zero_phonon_line_eV": 3.17, "relaxation_energy_eV": 0.99, "mean_phonon_energy_meV": 50, "huang_rhys_factor": null, "classical_barrier_to_nonradiative_capture_eV": null, "emission_peak_if_radiative_eV": 2.19, "emission_width_at_300_K_eV": 0.6}}, "ground_state": {"method": "r²SCAN", "program": "our DFT code", "energy_above_hull_meV_per_atom": 0, "magnetic_order": "none"}, "notes_on_the_results": {"notes": ["Aligned by the mean electrostatic potential, HSE06's valence-band top lies 0.82 eV below r²SCAN's, and its conduction-band bottom 0.38 eV above r²SCAN's, whose gap is 3.16 eV with the supercell's settings. Unless it is said below, a deep level stays put while those edges move, so its depth changes by that edge's shift.", "The formation energies and levels are from single points in our DFT code with r²SCAN, at the same k-point, on the structures that VASP relaxed: the perfect cell's and the defect's at charges of +2, +1 and 0. The elements' energies are our DFT code's too, as the chemical potentials are. The structures, the spins, the orbitals that decide which states count and the relaxation that follows a capture are VASP's. So are r²SCAN's own gap and band edges above, and the energy by which the perfect crystal traps a carrier, which therefore compares only roughly with the energies here.", "The level (+2/0) takes more than one electron at once, but there the charge +1 lies 0.07 eV higher, so near that a negative U isn't shown.", "At a charge of +2, it has 6 O at 2.26 to 2.46 Å and 2 B at 2.51 Å. At a charge of 0, it has 5 O at 2.41 to 2.90 Å, 3 Cd at 2.60 to 2.83 Å and 2 B at 2.64 to 2.72 Å.", "At a charge of 0 the defect can capture a hole from the valence-band top, which frees 3.17 eV. The atoms then move, by 3.8 amu^½ Å in mass-weighted distance, and give 0.99 eV to phonons, so the emission peaks at 2.19 eV. Of that relaxation, 0.36 eV is the correction for the cell's size, mostly for the ions' polarisation beyond it. The motion and its forces are only those within the cell. By the forces that set off that motion, the phonons' mean energy is 50 meV. That makes the band 0.52 eV wide at half its height in the cold, and 0.60 eV at 300 K. The classical barrier to capture and the Huang–Rhys factor are too sensitive to the small forces that were left on the initial structure to be given. Any error in HSE06's gap passes into these energies. This capture is at the level (+1/0), 3.17 eV above the valence-band top and 1.18 eV below the conduction-band bottom. That isn't among the levels above, since the state at a charge of +1 misses being stable by 0.07 eV where it comes nearest. In that state, with one unpaired electron, it has 5 O at 2.28 to 2.69 Å, 2 B at 2.56 to 2.65 Å and 1 Cd at 2.68 Å. Stiff modes rule the phonons' mean energy, so a Huang–Rhys factor made from it would be a lower bound. The hole is taken from its band's edge, though by this method it first traps itself in this crystal, by 0.81 eV, which would lower the zero-phonon line by as much. In our tests in GaN, this method's emission peaks were 0.15 to 0.9 eV too low.", "No run was made at a negative charge, since the search stops where PBEsol shows no level of the defect's own for more electrons, so such a state isn't ruled out.", "O₂ is taken as no richer than at 1000 K and 1 bar, and all else is at 0 K. With the Fermi level less than 1.64 eV above the valence-band top its energy is below zero, so it would form until it had pushed the Fermi level back.", "Each charge's spin was chosen at a k-point that splits degenerate levels, and in PBEsol unless another came close there, so a higher one may be the true one. Only its likeliest places were calculated, so a lower one may have been missed. Only the nearest neighbours are listed, so longer bonds may be left out. HSE06 often makes so wide a gap too narrow, by a few tenths of an eV or, in the widest, by over 2 eV, so levels may lie further from one edge or both than is given, and one just inside the true gap may be missed. The edges' error also passes into the formation energies of charged states, and of those with a shallow or localised carrier."]}, "run_times": {"this_property": ["Our DFT code, r²SCAN single point (18 atoms, 48 k-points): 14 s on 4 vCPUs (Intel Xeon 6975P-C).", "Our DFT code, HSE06 single point with band energies (18 atoms, 30 k-points, bands at 1 k-point): 91 s on 16 vCPUs (Intel Xeon).", "Our DFT code, r²SCAN single point with band energies (18 atoms, 96 k-points, bands at 4 k-points): 32 s on 4 vCPUs (Intel Xeon 6975P-C).", "Our DFT code, r²SCAN DFPT Γ-point phonons, permittivity and Born charges with their ground state (18 atoms, 48 k-points, further k-points of its own for the field's response): 6 s on one H100 GPU.", "pydefect, finite-size charge corrections, 9 runs: 2 to 3 s each on 4 vCPUs, summing to 21 s.", "Our DFT code, r²SCAN single point, 4 runs (1 k-point): from 12 s (90 atoms) to 3.1 min (91 atoms, spin-polarised, charged cell) on 4 vCPUs (Intel Xeon), summing to 6.8 min.", "Its runs, timed or not, include those on the perfect crystal, and any on an element, but not those behind its hull of competing phases."]}}